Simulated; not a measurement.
{"formula": "FeRuIrAl", "space_group": "F-43m", "property": "magnetic moments under pressure", "method": {"name": "r²SCAN, from cells of slightly less and more volume with the shape and atoms relaxed, at 0 K", "program": "dft", "known_error": "In our tests of r²SCAN on three strongly magnetic metals, the net moment's fall with pressure was within 12% of the measured one in two of them, but three times too small in YFe₂, and in 29 crystals whose d ln m/d ln V was 1 or more, another meta-GGA found no magnetic order in half, and typically differed by a factor of two in the rest."}, "notes": ["The values leave out spin–orbit coupling.", "The remaining notes are on the crystal's structure and ground state.", "r²SCAN puts the magnetic metals Cr, Fe and Co too low in energy beside many of their compounds, so one that has been made can seem unstable, most of all where that element is among its competing phases.", "r²SCAN can give a metal moments that are too large, or that the real one lacks, and can choose the wrong order."], "structure": {"cell": {"a": 5.971}, "sites": [["Fe", "4a", 0, 0, 0], ["Ru", "4c", 0.25, 0.25, 0.25], ["Ir", "4d", 0.75, 0.75, 0.75], ["Al", "4b", 0.5, 0.5, 0.5]], "relaxed_in": "r²SCAN", "starting_structure": "a calculated one from the Alexandria database"}, "values": {"log_moment_slope_with_log_volume": 0.38, "hydrostatic_bulk_modulus_GPa": 244}, "ground_state": {"method": "r²SCAN", "program": "dft", "energy_above_hull_meV_per_atom": 8, "magnetic_order": "ferromagnetic"}, "notes_on_the_results": {"notes": ["With 2% less and more volume (steps of 0.02 in ln V), and the shape and atoms relaxed, in the same magnetic order, the pressure changes by +5.11 and −4.66 GPa, which is a bulk modulus of 244 GPa.", "The integral of the spin density's size, which is 1.12 μB per atom, changes by −0.75% when squeezed and by +0.78% when stretched, so d ln m/d ln V is 0.38. The net moment changes by −0.016 and +0.017 μB per formula unit."]}, "run_times": {"this_property": ["r²SCAN relaxation in a fixed cell, 3 runs (4 atoms, 16×16×16 k-mesh, spin-polarised, 1 step): 4 to 7 s each on 16 vCPUs (AMD EPYC), summing to 17 s."]}}